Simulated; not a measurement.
{"formula": "NaLaCoWO6", "space_group": "P2_1", "property": "relaxed structure and formation energy", "method": {"name": "r²SCAN+U (U = 2.3 eV on Co and 3 eV on W)", "program": "dft", "known_error": "On oxides and halides with a U in our tests, it missed measured formation enthalpies by 0.03 eV per atom and volumes by 1% on average. Its competing phases and elements may have used any of our builds. Put on one zero, their energies agreed within 0.13 meV per atom in nine of ten, but about one magnetic run in fifty ended in another state."}, "notes": ["A learned potential took the relaxation's first steps, and DFT finished it. No distortion of lower symmetry was looked for, except any that an order of spins or orbitals brings, so the crystal may be unstable against one.", "The values with spin–orbit coupling rest on a further run, with no atom moved and the spins started along c. All the others leave it out.", "The hull is built from a list of measured and predicted phases of these elements, in the same method. Most of those were relaxed by a learned potential and then loosely by DFT, which in a few left the potential's cell as it was.", "The energies of the metals with a U, and of O₂, F₂ and Cl₂, each have a shift that is fitted to measured formation enthalpies.", "A label such as O1 counts that element's sites, in the structure's order.", "The formation energy is relative to bcc Na, double hcp La, Co's fitted energy, W's fitted energy and O₂'s fitted energy.", "Our list of phases has no other structure of this formula, so none was compared.", "Its gap is called direct or indirect in the zone of the magnetic cell, which is twice as large as the crystal's primitive cell and folds its bands.", "The formation energy isn't corrected for spin–orbit coupling.", "In our tests on oxides, the gap in r²SCAN with a U missed measured ones by 0.5 eV on average, and was about as often too wide as too narrow.", "r²SCAN+U can choose the wrong magnetic order, or give one to a crystal that really has none.", "With a U, an order of the d orbitals can distort a crystal far more than it really does."], "caution": "Some of these results are doubtful; see the notes after them.", "values": {"formation_energy_eV_per_atom": -2.529, "energy_above_hull_meV_per_atom": 0, "band_gap_eV": 2.84, "gap_is_direct": true, "least_direct_gap_eV": 2.84, "density_g_per_cm3": 6.86, "volume_Å3_per_atom": 12.11, "magnetic_order": "antiferromagnetic", "kind_of_order_is_decided_in_this_method": true, "net_moment_μB_per_formula_unit": 0.0, "band_gap_with_spin_orbit_eV": 2.78, "dimensions_of_bonding": 3, "is_polar": true, "nearest_neighbours_Å": {"W–O": 1.81, "Co–O": 2.06, "La–O": 2.39, "Na–O": 2.39}, "neighbours": {"Na": "10 O at 2.39 to 3.17 Å [2 more O at 3.30 to 3.31 Å]", "La": "9 O at 2.39 to 3.06 Å [2 more O at 3.16 to 3.22 Å]", "Co": "6 O at 2.06 to 2.11 Å [CoO₆ octahedron, angles 86 to 95°]", "W": "6 O at 1.81 to 2.11 Å [WO₆ octahedron, uneven bonds, angles 82 to 98°]", "O1": "1 W at 1.87 Å, 1 Co at 2.09 Å (W–O–Co 163°), 2 Na at 2.48 and 2.73 Å and 1 La at 2.74 Å", "O2": "1 W at 1.88 Å, 1 Co at 2.10 Å (W–O–Co 159°), 2 Na at 2.43 and 2.73 Å and 1 La at 2.70 Å", "O3": "1 Co at 2.11 Å, 1 W at 2.11 Å (Co–O–W 157°) and 3 La (1 at 2.39, 1 at 2.56 and 1 at 3.06 Å)", "O4": "1 W at 1.81 Å, 1 Co at 2.06 Å (W–O–Co 152°) and 4 Na (2 at 2.39 to 2.55 and 2 at 3.09 to 3.17 Å)", "O5 and O6": "1 W at 1.95 to 1.97 Å, 1 Co at 2.09 to 2.11 Å (W–O–Co 150°), 2 La at 2.45 to 2.58 Å and 1 Na at 2.90 Å"}, "shortest_distances_of_other_pairs_Å": {"Na–W": 3.2, "Na–Co": 3.26, "La–Co": 3.3, "La–W": 3.36, "Co–W": 3.76, "Na–Na": 3.85, "La–La": 3.88, "Na–La": 3.96}, "lowest_mixture_of_other_formulas": [{"formula": "La2WO6", "space_group": "P2_12_12_1", "share_of_atoms": 0.45, "formation_energy_eV_per_atom": -3.272, "structure_is_from": "the Materials Project"}, {"formula": "Na2WO4", "space_group": "Fd-3m", "share_of_atoms": 0.35, "formation_energy_eV_per_atom": -2.284, "structure_is_from": "the Materials Project"}, {"formula": "CoO", "space_group": "P6_3mc", "share_of_atoms": 0.2, "formation_energy_eV_per_atom": -1.233, "structure_is_from": "the Materials Project"}], "energy_above_that_mixture_meV_per_atom": -10}, "structure": {"cell": {"a": 5.524, "b": 5.552, "c": 7.9, "beta": 90.35}, "sites": [["Na", "2a", 0.2409, 0, 0.4995], ["La", "2a", 0.2542, 0.9418, 0.9987], ["Co", "2a", 0.2514, 0.4725, 0.2544], ["W", "2a", 0.248, 0.4732, 0.7297], ["O", "2a", 0.0215, 0.7696, 0.2785], ["O", "2a", 0.0544, 0.751, 0.7161], ["O", "2a", 0.1752, 0.4874, 0.992], ["O", "2a", 0.3303, 0.4512, 0.5088], ["O", "2a", 0.4612, 0.2099, 0.7995], ["O", "2a", 0.4833, 0.1851, 0.202]], "relaxed_in": "r²SCAN+U (U = 2.3 eV on Co and 3 eV on W)", "before_relaxation": {"source": "a calculated one from the Open Quantum Materials Database", "space_group": "P2_1/m", "cell": {"a": 5.542, "b": 5.513, "c": 7.843, "beta": 90.33}, "sites": [["Na", "2e", 0.2366, 0.25, 0.4989], ["La", "2e", 0.2534, 0.25, 0.0011], ["Co", "2e", 0.7453, 0.25, 0.7451], ["W", "2e", 0.7551, 0.25, 0.2691], ["O", "2e", 0.6594, 0.25, 0.4919], ["O", "2e", 0.8288, 0.25, 0.0076], ["O", "4f", 0.0079, 0.5053, 0.7156], ["O", "4f", 0.4877, 0.5074, 0.8033]]}}, "notes_on_the_results": {"notes": ["The crystal's relaxation began in space group P2_1/m with 20 atoms in the primitive cell, and didn't keep that symmetry.", "Through its 10 O, Na shares faces with 2 Na, 2 Co and 2 W, edges with 2 Na, 2 La, 2 Co and 2 W, and corners with 4 Na and 4 La. Through its 9 O, La shares faces with 1 Co and 1 W, edges with 2 Na, 4 La, 3 Co and 3 W, and corners with 4 Na and 2 La. Through its 6 O, Co shares faces with 2 Na and 1 La, edges with 2 Na and 3 La, and corners with 6 W. Through its 6 O, W shares faces with 2 Na and 1 La, edges with 2 Na and 3 La, and corners with 6 Co.", "The CoO in the mixture lies 4 meV per atom below its usual form, which is in space group Fm-3m (COD 1533087).", "The relaxed crystal is itself among the listed phases, one from our own calculations.", "Occupations of the d shells' natural orbitals, out of 1 for each spin, with U = 2.3 eV on Co and 3 eV on W: Co, majority 1.00, 0.99 × 4 and minority 0.99, 0.98, 0.12, 0.11, 0.04; W, 0.39 × 2, 0.35 × 2, 0.33 in both spins.", "The electrons with a U may settle in several states, and this is the lowest that a search found in this cell. The orbitals with a U have less symmetry than the starting structure, and the atoms were free to follow."]}, "run_times": {"relaxation_and_ground_state": ["r²SCAN+U single point, 8 runs (20 atoms): from 15 s (36 k-points, light settings) to 53 s (36 k-points, spin-polarised) on 4 vCPUs (AMD EPYC), summing to 4.5 min.", "r²SCAN+U single point, 14 runs (spin-polarised): from 12 s (40 atoms, 12 k-points, light settings) to 4.2 min (40 atoms, 80 k-points) on 16 vCPUs, summing to 9.9 min.", "r²SCAN+U search for the lowest filling of the orbitals, 3 runs (spin-polarised, light settings): from 1.9 min (40 atoms, 9 k-points) to 4.6 min (20 atoms, 12 k-points) on 4 vCPUs (AMD EPYC), summing to 10 min.", "r²SCAN+U relaxation, 2 runs (20 atoms, 36 k-points, spin-polarised): 13 s (2 steps) and 32 s (8 steps) on 16 vCPUs (AMD EPYC).", "r²SCAN+U single point with band energies, 3 runs (40 atoms, spin-polarised): from 38 s (12 k-points, bands at 13 k-points) to 2.6 min (80 k-points, bands at 72 k-points) on 16 vCPUs (AMD EPYC), summing to 5.2 min.", "r²SCAN+U+SOC single point with band energies (40 atoms, 12 k-points, bands at 13 k-points): 13 min on 16 vCPUs (AMD EPYC).", "Together these used 8.7 vCPU-hours."]}}